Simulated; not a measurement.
{"formula": "BaAgF5", "space_group": "C2/c", "property": "orbital make-up of the electronic states", "method": {"name": "r²SCAN, with Löwdin's projections of the states", "program": "our DFT code", "known_error": "In our tests on 61 crystals, our DFT code and VASP agreed within 0.05 eV on a centre and 1 point on a share nine times in ten, but another choice of orbitals often changes a share by 10 to 60% of itself, and typically moves a centre by 0.1 eV, or by 0.3 for an early metal's d and 0.7 for a metal's p."}, "notes": ["Our DFT code projects the states on free atoms' orbitals, made orthogonal by Löwdin's method, and our own script averages over energy, so counts and shares are approximate.", "A shell's centre is the mean energy of the middle 80% of its filled states, over all its element's atoms, and its marks are the means around their 10% and 90% points. Its count includes its share of the bonds, so a formally empty shell has one too.", "What a shell has below the lowest energy that is counted, as in the 2s bands of N, O and F, is left out, so its count can be short.", "Energies are from the valence-band top, and states are counted down to −12 eV, or −17 for Ba 5p. A shell may have gaps between its marks, so its centre is a mean and needn't be a level. Weight in a distant band can pull a mark far out, and the centre too.", "The shares of the highest filled and the lowest empty state are means over any states that are degenerate with them. Those within 0.3 eV can differ, since a flatter band nearby can outweigh that state.", "The rest of the states lies in shells that aren't named, such as most elements' outer s, or in no orbital, as between the atoms. Most metals' empty p shells aren't projected on, so their neighbours' counts and shares take in part of that weight.", "The empty d shell of Ba is projected on for the shares, and not for the counts.", "The d shell of Ba is wide enough to take in part of the neighbours' states, so its weight in the filled states can be too high.", "These states are calculated without spin–orbit coupling, which would split Ba 5p.", "The remaining notes are on the crystal's structure and ground state.", "In our tests on oxides and fluorides of Cu or Ag that is beyond divalent, the gap in r²SCAN was typically 45 to 65% narrower than HSE06's, which may itself be too wide."], "structure": {"cell": {"a": 8.69, "b": 5.386, "c": 9.977, "beta": 113.69}, "sites": [["Ag", "4a", 0, 0, 0], ["Ba", "4e", 0, 0.471, 0.25], ["F", "4e", 0, 0.9672, 0.25], ["F", "8f", 0.1255, 0.3075, 0.5512], ["F", "8f", 0.1952, 0.1926, 0.1189]], "relaxed_in": "r²SCAN", "starting_structure": "a calculated one from the Alexandria database"}, "values": {"filled_shells": {"Ag 4d": {"electrons_per_atom": 8.9, "centre_eV": -4.2, "lower_mark_eV": -6.5, "upper_mark_eV": -1.6}, "Ba 5p": {"electrons_per_atom": 6.0, "centre_eV": -10.19, "lower_mark_eV": -10.3, "upper_mark_eV": -9.2}, "F 2p": {"electrons_per_atom": 5.6, "centre_eV": -3.09, "lower_mark_eV": -5.6, "upper_mark_eV": -1.3}}, "shares_within_0.3_eV_of_the_valence_band_top_percent": {"F 2p": 67, "Ag 4d": 31, "the rest": 1}, "shares_within_0.3_eV_of_the_conduction_band_bottom_percent": {"F 2p": 53, "Ag 4d": 43, "Ba 5d": 1, "the rest": 3}, "shares_of_the_highest_filled_state_percent": {"F 2p": 68, "Ag 4d": 30, "the rest": 1}, "shares_of_the_lowest_empty_state_percent": {"F 2p": 51, "Ag 4d": 45, "Ba 5d": 1, "the rest": 3}}, "ground_state": {"method": "r²SCAN", "program": "our DFT code", "energy_above_hull_meV_per_atom": 35, "magnetic_order": "none"}, "notes_on_the_results": {"notes": ["The highest energy at which Ba 5p holds most of the states is −9.86 eV, and the next band begins 2.90 eV above that.", "The remaining notes are on the crystal's structure and ground state.", "Another structure of this formula, one built by analogy with a form of BaYF₅, in space group P-1, lies 28 meV per atom below the crystal."]}, "run_times": {"this_property": ["Our DFT code, r²SCAN single point with density of states, 2 runs (14 atoms, 7×7×7 k-mesh, 13×13×13 k-mesh for the density of states): 54 to 55 s each on 16 vCPUs (AMD EPYC).", "Of these, the runs added for the analysis of the shells (methods run: r²SCAN) used 14 vCPU-minutes.", "Of these, the runs added for the analysis of the band edges (methods run: r²SCAN) used 15 vCPU-minutes.", "A calculation may also rest on runs that weren't added for it."]}}